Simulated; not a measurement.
{"formula": "Mg2Ge", "space_group": "Fm-3m", "property": "phonon spectrum", "method": {"name": "harmonic phonons by finite displacements in r²SCAN", "program": "The DFT code for the forces and phonopy 4.13 for the interpolation, with our own scripts for the force constants and sums", "known_error": "In our tests of r²SCAN on insulators without moments, the highest optical frequency at Γ, without any longitudinal shift, was typically 1.3% from the measured one (91 crystals) and the entropy at 298 K 1.2% (62), with nine in ten within about 6 and 4%, but one soft polar mode was 30% too low."}, "notes": ["The force constants are from frozen waves at 8 distinct wavevectors, on a superlattice that is at least 18 Å across.", "The LO–TO splitting is from Born charges and ε∞ found by perturbation theory with r²SCAN.", "The optical frequencies at Γ are without the shift of the longitudinal modes.", "The sums over the modes are given whether or not the crystal survives to each temperature, and leave out anharmonicity and thermal expansion.", "An instability between the calculated wavevectors could be missed, as could a weak one to a uniform strain.", "The Debye temperature is that of a Debye spectrum with the same mean frequency, and can lie far from the usual one, which rests on the sound waves.", "The dispersion's lines are in the reciprocal axes of the conventional cell, and run from Γ up to the wave that doubles the primitive cell. A point with * is interpolated, which is least sure for the lowest branches, and can make a real mode imaginary. At ζ = 0 the longitudinal modes have their shift for that direction."], "caution": "The crystal's structure or ground state is in some doubt; see the notes after the results.", "values": {"has_imaginary_modes": false, "highest_frequency_cm-1": 344, "optical_frequencies_at_gamma_cm-1": [220, 220, 220, 262, 262, 262], "highest_longitudinal_frequency_at_gamma_cm-1": 270, "frequencies_at_zone_boundary_cm-1": {"L": [94, 94, 167, 224, 225, 225, 238, 238, 290], "X": [129, 129, 153, 158, 158, 172, 267, 267, 344]}, "dispersion_cm-1": {"(ζ, 0, 0)": {"ζ = 0": [0, 0, 0, 220, 220, 262, 262, 262, 270], "ζ = 1/4*": [48, 48, 80, 211, 211, 250, 264, 264, 277], "ζ = 1/2": [84, 84, 137, 197, 197, 215, 261, 261, 301], "ζ = 3/4*": [110, 110, 165, 172, 177, 177, 263, 263, 330], "ζ = 1": [129, 129, 153, 158, 158, 172, 267, 267, 344]}, "(ζ, ζ, 0)": {"ζ = 0": [0, 0, 0, 220, 220, 262, 262, 262, 270], "ζ = 1/4*": [66, 68, 105, 204, 230, 241, 242, 260, 286], "ζ = 1/2": [109, 111, 157, 184, 207, 227, 235, 245, 298], "ζ = 3/4*": [124, 135, 153, 164, 175, 196, 255, 260, 314], "ζ = 1": [129, 129, 153, 158, 158, 172, 267, 267, 344]}, "(ζ, ζ, ζ)": {"ζ = 0": [0, 0, 0, 220, 220, 262, 262, 262, 270], "ζ = 1/8*": [42, 42, 71, 220, 220, 245, 258, 258, 283], "ζ = 1/4": [73, 73, 129, 220, 222, 222, 247, 247, 296], "ζ = 3/8*": [89, 89, 161, 214, 225, 225, 240, 240, 296], "ζ = 1/2": [94, 94, 167, 224, 225, 225, 238, 238, 290]}}, "density_of_states": {"bin_width_cm-1": 20, "percent_of_modes": [0, 0, 1, 2, 5, 8, 8, 7, 11, 10, 10, 9, 12, 8, 7, 3, 1, 0]}, "mean_frequency_cm-1": 196, "mean_frequency_by_element_cm-1": {"Mg": 219, "Ge": 152}, "debye_temperature_of_the_mean_frequency_K": 376, "widest_gap_cm-1": 0, "zero_point_energy_meV_per_atom": 36.5, "vibrational_free_energy_meV_per_atom": {"50 K": 36, "100 K": 34, "200 K": 19, "298 K": -6, "600 K": -125, "1000 K": -343}, "vibrational_entropy_J_per_K_mol_atoms": {"50 K": 1.7, "100 K": 7.9, "200 K": 20.1, "298 K": 28.9, "600 K": 45.6, "1000 K": 58.2}, "isochoric_heat_capacity_J_per_K_mol_atoms": {"50 K": 4.6, "100 K": 13.6, "200 K": 21.0, "298 K": 23.0, "600 K": 24.4, "1000 K": 24.8}, "isochoric_specific_heat_at_298_K_J_per_g_K": 0.569, "mean_on_site_force_constant_N_per_m": {"Mg": 73, "Ge": 111}, "rms_displacement_along_one_axis_at_298_K_Å": {"Mg": 0.099, "Ge": 0.083}, "rms_displacement_along_one_axis_at_0_K_Å": {"Mg": 0.059, "Ge": 0.042}}, "measured": ["Measured: Debye temperature 492 K (single crystal, from elastic constants).", "Measured: Debye temperature 363 K.", "Measured: heat capacity 16.62 cal/(mol K) (298 K).", "Measured: standard entropy 20.67 cal/(mol K) (298 K).", "Measured: standard entropy 86.7 J/(mol K) (298 K)."], "structure": {"cell": {"a": 6.367}, "sites": [["Mg", "8c", 0.25, 0.25, 0.25], ["Ge", "4a", 0, 0, 0]], "relaxed_in": "r²SCAN", "starting_structure": "a measured one from the Crystallography Open Database"}, "ground_state": {"method": "r²SCAN", "program": "dft", "energy_above_hull_meV_per_atom": 0, "magnetic_order": "none"}, "notes_on_the_results": {"notes": ["The zone's boundary is listed only where a wave doubles the cell. The softest mode there has 75% of its kinetic energy on Ge and 25% on Mg, and moves the atoms mostly across the wavevector. Ge moves furthest.", "The spectrum has no gap wider than 6 cm⁻¹.", "The remaining notes are on the crystal's structure and ground state.", "In r²SCAN, a gap as narrow as this crystal's is often half the real one, or less."]}, "run_times": {"this_property": ["r²SCAN single point, 3 runs (3 atoms, 1,024 k-points): 2 to 29 s each on 4 vCPUs, summing to 56 s.", "r²SCAN single point, 12 runs: from 15 s (6 atoms, 512 k-points) to 41 s (12 atoms, 256 k-points) on 16 vCPUs, summing to 5.7 min.", "r²SCAN DFPT permittivity and Born charges with their ground state (3 atoms, 6×6×6 k-mesh, 8×8×8 k-mesh for the field's response in a reduced basis): 30 s on 4 vCPUs (Intel Xeon).", "phonopy, phonon spectrum and thermal properties from given force constants (3 atoms): 2 s on 4 vCPUs (AMD EPYC).", "phonopy, phonon density of states from given force constants (3 atoms): 2 s on 4 vCPUs (AMD EPYC).", "phonopy, phonon dispersion from given force constants (3 atoms): 2 s on 4 vCPUs (AMD EPYC).", "Together these used 98 vCPU-minutes."]}}